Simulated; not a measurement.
{"material": "amorphous As₁₅Ge₁₄Se₅₁Te₂₀", "family": "selector and phase-change alloys", "design": {"base": "Se", "second": "As", "second_percent": 15, "third": "Te", "third_percent": 20, "fourth": "Ge", "fourth_percent": 14}, "nominal_atomic_percent": {"As": 15.0, "Ge": 14.0, "Se": 51.0, "Te": 20.0}, "method": "One cell of this glass, which learned potentials quenched from the melt and DFT then relaxed. One cell's values scatter about the glass's. The melts were cooled under a load, which was chosen to bring six trial glasses near their measured densities. So fast a quench leaves more disorder than a real glass has, and the composition may really crystallise or unmix. VASP then calculated the cells in r²SCAN+rVV10 at one k-point, without spin. A cell counts as relaxed if no force is over 0.15 eV/Å. A learned potential proposes how the ions follow a strain or a field, and directions in which it slides are pinned. That can leave one cell's modulus a fifth too high. The moduli are Voigt's averages, an upper bound. Neighbours are counted within 0.4 Å of the sum of their covalent radii but not across four-membered rings, and their means are over the atoms. The mean bond length averages each kind of bond's median. The formation energy is from the elements' crystals and molecules, whose runs had their own cutoff and k-meshes, with no correction. The electrons' responses are plain r²SCAN's. The spectrum is of independent electrons on a finer mesh, with the empty bands raised by HSE06's shift. Tauc's line is fitted where α is 100,000 to 400,000 per cm. The index is at 1550 nm, from that spectrum alone. The index leaves out the defects' absorption, below the Tauc gap or under 0.25 eV in r²SCAN. A nearly gapless cell's index can be a fifth from the others'.", "check_against_measurements": {"summary": "Against measurements on chalcogenide films and glasses, this method's mean error, and its root-mean-square error in a change, were: density 3% low and 4% (32 cases, and 1 with no value); Young's modulus 14% low and 20% (32 cases); index 7% high and 11% (18 cases); dielectric constant κ 4% high and 24% (8 cases, and 2 with no value); Tauc gap 22% low and 29% (27 cases). Over amorphous materials of all sorts, they were 1% high and 2% for 50 bond lengths, and 1% high and 13% for 53 coordination numbers. Between like materials the Tauc gap did no better than predicting no change. There were too few cases to judge dielectric constant κ. No formation energy or thermal conductivity was compared.", "properties": {"density": {"bar": "met", "least_change_taken_as_resolved": "10%"}, "Young's modulus": {"bar": "missed, with an error in a change of 20%, against a bar of 13% and 44% for predicting no change", "least_change_taken_as_resolved": "22%"}, "refractive index": {"bar": "missed, with an error in a change of 11%, against a bar of 3.5% and 22% for predicting no change", "least_change_taken_as_resolved": "13%"}, "mean bond length": {"bar": "missed, with an error in a change of 2.7% among films, against a bar of 2% and 22% for predicting no change", "least_change_taken_as_resolved": "4%"}, "mean coordination number": {"bar": "missed, with an error in a change of 13% (15% among films), against a bar of 10% and 69% for predicting no change", "least_change_taken_as_resolved": "17%"}}, "failed": {"Tauc gap, between like materials": "an error in a change of 29%, against a bar of 9% and 24% for predicting no change"}}, "atoms_in_the_cell": {"As": 14, "Ge": 14, "Se": 50, "Te": 20}, "density_g_per_cm3": 4.672, "youngs_modulus_gpa": 16.807, "mean_coordination": 2.49, "mean_bond_length_angstrom": 2.488, "formation_energy_ev_per_atom": -0.071, "refractive_index": 3.022, "tauc_gap_ev": 1.281, "bulk_modulus_gpa": 13.771, "shear_modulus_gpa": 6.481, "hse06_gap_between_levels_at_gamma_ev": 1.272, "failures": ["It gave no response to a field. The electrons didn't reach self-consistency."], "structure_from_the_learned_potential": {"cubic_cell_side_angstrom": 14.5, "positions_angstrom": {"As": [[8.09, 5.53, 10.653], [11.949, 5.785, 13.76], [3.069, 4.205, 3.022], [5.653, 9.728, 14.222], [4.953, 7.471, 9.411], [12.026, 4.015, 3.043], [10.677, 14.282, 6.321], [2.761, 12.702, 10.292], [3.388, 5.524, 9.565], [7.415, 1.739, 1.118], [8.414, 0.718, 10.251], [9.894, 2.552, 4.871], [2.086, 9.933, 2.71], [4.038, 0.703, 5.833]], "Ge": [[5.143, 10.435, 6.472], [6.683, 2.206, 7.597], [4.577, 2.915, 0.131], [5.782, 7.507, 5.972], [9.957, 3.136, 12.5], [8.811, 10.869, 0.142], [11.542, 5.722, 10.391], [0.56, 14.182, 12.073], [9.036, 13.417, 2.901], [4.651, 7.343, 2.558], [1.46, 1.41, 3.99], [5.899, 13.318, 8.882], [12.857, 13.93, 3.265], [14.361, 11.092, 14.396]], "Se": [[2.362, 3.311, 0.843], [7.751, 12.836, 0.948], [0.152, 0.557, 2.183], [13.875, 9.161, 13.042], [13.53, 13.207, 13.575], [3.673, 8.543, 6.406], [8.033, 4.5, 12.86], [11.635, 3.406, 14.143], [6.424, 7.152, 11.31], [2.43, 6.538, 2.723], [7.155, 9.411, 5.711], [6.248, 6.131, 7.861], [7.216, 14.356, 7.167], [7.011, 13.397, 10.97], [10.858, 11.336, 13.484], [1.586, 10.635, 7.729], [5.613, 10.968, 8.753], [12.128, 6.082, 8.135], [9.238, 0.89, 12.55], [4.775, 3.947, 12.47], [4.5, 12.209, 5.029], [12.499, 6.396, 2.864], [12.911, 0.073, 5.537], [2.839, 13.774, 12.509], [0.52, 13.44, 9.811], [4.172, 9.537, 12.329], [6.625, 2.443, 9.963], [9.589, 3.932, 2.914], [14.381, 1.971, 12.138], [2.099, 11.321, 0.699], [3.739, 1.095, 3.422], [10.73, 3.497, 10.298], [9.484, 11.712, 4.342], [10.463, 10.581, 11.296], [7.509, 10.086, 12.822], [13.38, 11.616, 3.71], [11.902, 3.882, 5.432], [13.406, 5.872, 11.831], [6.028, 6.124, 4.081], [1.634, 0.526, 6.191], [5.492, 0.745, 14.484], [4.578, 2.917, 6.708], [4.482, 9.689, 2.876], [1.031, 3.761, 4.196], [9.821, 7.211, 11.019], [10.485, 7.819, 7.781], [6.224, 3.799, 1.601], [11.199, 8.368, 5.618], [3.805, 14.415, 8.919], [10.996, 14.478, 1.915]], "Te": [[13.463, 11.21, 7.59], [1.98, 11.871, 4.554], [5.772, 6.994, 0.12], [1.603, 9.332, 9.953], [11.679, 0.991, 8.391], [11.09, 13.085, 9.971], [10.341, 11.887, 7.521], [12.562, 10.417, 1.652], [8.608, 3.774, 6.799], [2.577, 5.183, 12.104], [1.07, 6.468, 8.82], [7.348, 0.806, 3.634], [14.008, 6.039, 0.853], [0.276, 3.661, 8.236], [2.746, 7.809, 13.559], [8.573, 6.971, 0.652], [13.333, 9.954, 10.679], [13.644, 8.924, 6.027], [1.599, 2.551, 10.312], [8.763, 9.227, 2.194]]}}, "structure_relaxed_by_dft": {"cubic_cell_side_angstrom": 14.494, "positions_angstrom": {"As": [[8.102, 5.517, 10.571], [11.994, 5.851, 13.72], [3.083, 4.166, 3.122], [5.708, 9.644, 14.142], [4.872, 7.478, 9.422], [12.207, 3.894, 3.075], [10.444, 14.001, 6.131], [2.785, 12.751, 10.357], [3.316, 5.513, 9.627], [7.459, 1.766, 1.094], [8.393, 0.674, 10.266], [9.916, 2.522, 5.015], [2.163, 9.903, 2.641], [3.96, 0.65, 5.923]], "Ge": [[5.15, 10.496, 6.449], [6.637, 2.27, 7.637], [4.545, 2.917, 0.162], [5.712, 7.504, 5.967], [9.94, 3.155, 12.459], [8.837, 10.929, 0.033], [11.546, 5.777, 10.352], [0.659, 14.239, 12.279], [9.018, 13.375, 2.73], [4.669, 7.324, 2.583], [1.398, 1.373, 4.035], [5.831, 13.396, 8.909], [12.791, 13.832, 3.105], [14.489, 11.046, 14.405]], "Se": [[2.351, 3.311, 0.927], [7.603, 12.785, 0.89], [0.15, 0.538, 2.178], [13.84, 9.147, 13.057], [13.629, 13.196, 13.748], [3.651, 8.623, 6.396], [7.988, 4.474, 12.776], [11.585, 3.485, 14.134], [6.402, 7.12, 11.25], [2.451, 6.532, 2.833], [7.165, 9.362, 5.802], [6.0, 6.031, 7.825], [7.183, 14.422, 7.212], [6.867, 13.439, 11.038], [10.749, 11.771, 13.368], [1.739, 10.843, 7.923], [5.59, 11.043, 8.734], [12.068, 6.067, 8.066], [9.373, 0.864, 12.515], [4.657, 3.91, 12.474], [4.563, 12.23, 4.93], [12.596, 6.294, 2.817], [12.64, 0.079, 5.349], [2.95, 13.819, 12.597], [0.513, 13.452, 10.043], [4.191, 9.422, 12.268], [6.667, 2.538, 9.992], [9.775, 3.629, 2.88], [14.409, 2.006, 12.351], [2.272, 11.271, 0.614], [3.687, 1.096, 3.493], [10.726, 3.55, 10.263], [9.447, 11.726, 4.244], [10.567, 10.606, 11.326], [7.594, 9.953, 12.75], [13.413, 11.586, 3.701], [11.976, 3.818, 5.46], [13.434, 5.9, 11.767], [6.068, 6.111, 4.089], [1.542, 0.441, 6.219], [5.518, 0.779, 14.471], [4.475, 2.885, 6.797], [4.558, 9.666, 2.896], [1.034, 3.745, 4.295], [9.81, 7.231, 11.018], [10.495, 7.856, 7.719], [6.213, 3.808, 1.611], [11.345, 8.515, 5.613], [3.743, 0.017, 8.964], [10.993, 14.17, 1.57]], "Te": [[13.584, 11.342, 7.63], [2.028, 11.866, 4.458], [5.805, 6.94, 0.15], [1.625, 9.274, 9.946], [11.221, 1.011, 8.172], [10.93, 13.171, 9.838], [10.511, 11.659, 7.494], [12.87, 10.136, 1.698], [8.377, 3.944, 6.614], [2.507, 5.252, 12.217], [1.049, 6.488, 8.789], [7.413, 0.803, 3.563], [14.073, 5.92, 0.799], [0.073, 3.642, 8.36], [2.695, 7.877, 13.62], [8.582, 6.966, 0.694], [13.27, 9.961, 10.704], [13.775, 9.02, 6.089], [1.517, 2.67, 10.435], [8.869, 9.292, 2.112]]}}, "run_times": ["melt and quench on a learned NEP in LAMMPS, and an anneal on PET-MAD-S 1.6, 6 runs (98 to 102 atoms): 1,187 to 1,801 s each on 4 vCPUs (AMD EPYC).", "r²SCAN+rVV10 relaxation in VASP, 6 runs (98 to 102 atoms): 503 to 2,281 s each on 16 vCPUs (AMD EPYC).", "r²SCAN response to a field in VASP, 3 runs (98 to 102 atoms): 1,247 to 2,367 s each on 16 vCPUs (AMD EPYC, Intel Xeon).", "r²SCAN+rVV10 force constants in VASP, 3 runs (98 to 102 atoms): 698 to 796 s each on 16 vCPUs (AMD EPYC).", "r²SCAN+rVV10 elastic constants in VASP, 6 runs (98 to 102 atoms): 961 to 2,645 s each on 16 vCPUs (AMD EPYC, Intel Xeon).", "HSE06 levels in VASP, 4 runs (98 to 102 atoms): 152 to 669 s each on 16 vCPUs (AMD EPYC, Intel Xeon).", "r²SCAN optical spectrum in VASP, 4 runs (98 to 102 atoms): 445 to 866 s each on 16 vCPUs (AMD EPYC, Intel Xeon).", "r²SCAN response to a field in VASP, with no result: 7,325 s on 16 vCPUs (AMD EPYC)."]}